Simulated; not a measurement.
{"material": "Sr₀.₅Pb₀.₅Zr₀.₅Hf₀.₅O₃/LaAl₀.₅Y₀.₅O₃ on LaAl₀.₅Y₀.₅O₃(001)", "family": "junctions of perovskite oxides", "design": {"substrate": "LaAl0.5Y0.5O3", "face": "001", "first": "Sr0.5Pb0.5Zr0.5Hf0.5O3", "second": "LaAl0.5Y0.5O3"}, "junction": "Sr₀.₅Pb₀.₅Zr₀.₅Hf₀.₅O₃/LaAl₀.₅Y₀.₅O₃ on LaAl₀.₅Y₀.₅O₃(001)", "structure": "perovskite", "substrate": "LaAl₀.₅Y₀.₅O₃", "face": "(001)", "method": {"program": "dft", "version": "0.2.0 for most permittivities and relaxations of superlattices", "settings": "PAW at 520 eV. Each layer is relaxed in r²SCAN as a strained bulk crystal. Its band edges are those of a dielectric-dependent hybrid, which is PBE0 with its share of exact exchange set once to the inverse of the layer's electronic permittivity in r²SCAN. r²SCAN adds the shifts from a finer k-mesh and from spin–orbit coupling. The potentials at the atoms of an r²SCAN superlattice line up the two layers, whose middles are held while the interfaces relax, and the barriers are the mean of its two interfaces'."}, "check_against_measurements": {"summary": "The barrier for holes was compared with five measured junctions (Schafranek et al., 2011; Treske et al., 2015; Baniecki et al., 2017; Kim et al., 2019; Hoffmann et al., 2026), which are too few for a verdict. Two of the five are photoemission values that their authors think 0.3 and 0.4 eV too small, and two more junctions were left out since laboratories disagree. Its mean error was 0.58 eV in a value, more than the measured values' mean size of 0.34 eV, and 0.43 eV in a change between two junctions, which beats predicting no change (0.73 eV) only through one of the five. Two barriers calculated as 1.1 eV were measured as 0.16 and 0.30 eV, and one calculated as −0.54 eV as 0.15 eV. HSE06, which hadn't been chosen beforehand, did better on the same five, with 0.37 eV in a value and 0.16 eV in a change. The barrier for electrons did worse than predicting no change, with a mean error of 1.2 eV on six junctions, whose values were derived from valence offsets and gaps, or from tunnelling fits that their authors call underestimates (Kim et al., 2017 and 2019; Cho et al., 2021). Alloys and the gaps are unchecked.", "properties": {"barrier for holes": {"bar": "missed, with too few cases, an error in a change of 0.43 eV, against a bar of 0.35 and 0.73 for predicting no change, and an error in a value of 0.58 eV, against a bar of 0.17", "least_change_taken_as_resolved": "0.75 eV"}}, "failed": {"barrier for electrons": "an error in a change of 0.83 eV, against a bar of 0.13 and 0.27 for predicting no change"}}, "warnings": "An alloy is one small ordered cell, the interfaces are undoped, and the atoms don't vibrate. Whether a layer could be grown, or would relax its strain, separate or take another structure, is untested. Each bulk layer keeps a centre of inversion, so a ferroelectric is calculated unpolarised. The superlattice's free planes can polarise. In five junctions with a titanate, barring their moves in the plane changed the r²SCAN line-up by up to 0.05 eV. Relaxed in the DFT code's r²SCAN, eleven alloys' lattice constants lay from 0.1% below to 0.8% above the interpolated ones, so an alloy's strains can be out by that much. Two B cations in equal amounts are in rock-salt order, whose gap may be far from a random alloy's. The layers share an AO plane at one interface and a BO₂ plane at the other, and the barriers are the mean of the two. Those planes leave no charge even where the cations' valences differ, so any electron gas is left out.", "definitions": "The barrier for electrons is the second layer's conduction edge less the first's, and that for holes is the first's valence edge less the second's. Of the four methods, the last is the result, and the only one that the check against measurements speaks of. The substrate only sets the lattice in the plane. Strain is positive under tension, against a lattice that in an alloy is interpolated linearly between calculated ones.", "barriers_from_the_first_layer_into_the_second_eV": {"r²SCAN": {"electrons": 0.88, "holes": 0.318}, "HSE06": {"electrons": 1.249, "holes": 0.613}, "dielectric-dependent hybrid": {"electrons": 1.337, "holes": 0.737}, "that hybrid with spin–orbit coupling": {"electrons": 1.992, "holes": 0.739}}, "calculated_alignment": "straddling (type I)", "layers": [{"material": "Sr₀.₅Pb₀.₅Zr₀.₅Hf₀.₅O₃", "is_an_ordered_model_of_an_alloy": true, "strains_along_the_cell_vectors_in_the_plane_percent": [-2.25, -2.25], "principal_strains_in_the_plane_percent": [-2.25, -2.25], "strain_along_the_growth_percent": 2.33, "mean_bonds_A": {"Zr–O": 2.088, "Hf–O": 2.073}, "mean_B_O_B_angles_degrees": {"in the plane": 153.9, "across the plane": 167.0}, "electronic_permittivity_r2scan": 4.98, "share_of_exact_exchange": 0.201, "orbitals_of_the_edges_r2scan": {"valence": {"O 2p": 0.754, "Pb 6s": 0.238}, "conduction": {"O 2s": 0.078, "O 2p": 0.071, "Zr 5s": 0.006, "Zr 4d": 0.16, "Hf 5d": 0.104, "Pb 6p": 0.567}}, "gap_eV": {"r²SCAN": 3.672, "HSE06": 4.302, "dielectric-dependent hybrid": 4.646, "that hybrid with spin–orbit coupling": 3.984}, "structure_before_relaxing_A": {"symbols": ["O", "O", "O", "O", "O", "O", "O", "O", "O", "O", "O", "O", "Zr", "Hf", "Hf", "Zr", "Sr", "Pb", "Sr", "Pb"], "cell": [[5.682, 0.0, 0.0], [0.0, 5.682, 0.0], [0.0, 0.0, 8.334204]], "positions": [[1.27845, 1.56255, -0.208351], [4.11945, 1.27845, 0.208351], [1.56255, 4.40355, -0.208351], [4.40355, 4.11945, 0.208351], [0.284106, 0.0, 2.083551], [2.556894, 2.841, 2.083551], [1.56255, 1.27845, 4.375452], [4.40355, 1.56255, 3.958751], [1.27845, 4.11945, 4.375452], [4.11945, 4.40355, 3.958751], [-0.284106, 0.0, 6.250653], [3.125106, 2.841, 6.250653], [0.0, 0.0, 0.0], [2.841, 2.841, 0.0], [0.0, 0.0, 4.167102], [2.841, 2.841, 4.167102], [2.841, 0.0, 2.083551], [0.0, 2.841, 2.083551], [2.841, 0.0, 6.250653], [0.0, 2.841, 6.250653]]}, "structure_after_relaxing_A": {"symbols": ["O", "O", "O", "O", "O", "O", "O", "O", "O", "O", "O", "O", "Zr", "Hf", "Hf", "Zr", "Sr", "Pb", "Sr", "Pb"], "cell": [[5.682, 0.0, 0.0], [0.0, 5.682, 0.0], [-0.03029, -0.041991, 8.412357]], "positions": [[1.080579, 1.697429, 8.405711], [3.925146, 1.093373, 0.177348], [1.726564, 4.546636, 8.235009], [4.571132, 3.942581, 0.006646], [0.146442, -0.195412, 2.111432], [2.648065, 2.98153, 2.091322], [1.728949, 1.066672, 4.209388], [4.534772, 1.678855, 3.992686], [1.116938, 3.961155, 4.419671], [3.922761, 4.573338, 4.202969], [5.505268, 0.153421, 6.300925], [3.003646, 2.65848, 6.321035], [0.0, 0.0, 0.0], [2.841, 2.841, 0.0], [-0.015145, -0.020995, 4.206178], [2.825855, 2.820005, 4.206178], [2.820111, -0.025543, 2.127863], [0.065331, 2.90566, 2.081267], [2.831599, -0.016448, 6.284494], [-0.095621, 2.734349, 6.33109]]}}, {"material": "LaAl₀.₅Y₀.₅O₃", "is_an_ordered_model_of_an_alloy": true, "strains_along_the_cell_vectors_in_the_plane_percent": [0.0, 0.0], "principal_strains_in_the_plane_percent": [0.0, 0.0], "strain_along_the_growth_percent": 0.64, "mean_bonds_A": {"Al–O": 1.939, "Y–O": 2.225}, "mean_B_O_B_angles_degrees": {"in the plane": 151.0, "across the plane": 149.4}, "electronic_permittivity_r2scan": 4.36, "share_of_exact_exchange": 0.229, "orbitals_of_the_edges_r2scan": {"valence": {"O 2p": 0.945, "La 5p": 0.025, "La 5d": 0.02, "La 4f": 0.007}, "conduction": {"O 2s": 0.015, "O 2p": 0.042, "Al 3p": 0.011, "Y 4d": 0.195, "La 5d": 0.215, "La 4f": 0.52}}, "gap_eV": {"r²SCAN": 4.87, "HSE06": 6.164, "dielectric-dependent hybrid": 6.72, "that hybrid with spin–orbit coupling": 6.715}, "structure_before_relaxing_A": {"symbols": ["O", "O", "O", "O", "O", "O", "O", "O", "O", "O", "O", "O", "Al", "Y", "Y", "Al", "La", "La", "La", "La"], "cell": [[5.682, 0.0, 0.0], [0.0, 5.682, 0.0], [0.0, 0.0, 8.035]], "positions": [[1.27845, 1.56255, -0.200889], [4.11945, 1.27845, 0.200889], [1.56255, 4.40355, -0.200889], [4.40355, 4.11945, 0.200889], [0.28408, 0.0, 2.00875], [2.55692, 2.841, 2.00875], [1.27845, 1.56255, 4.218389], [4.11945, 1.27845, 3.816611], [1.56255, 4.40355, 4.218389], [4.40355, 4.11945, 3.816611], [-0.28408, 0.0, 6.02625], [3.12508, 2.841, 6.02625], [0.0, 0.0, 0.0], [2.841, 2.841, 0.0], [0.0, 0.0, 4.0175], [2.841, 2.841, 4.0175], [2.841, 0.0, 2.00875], [0.0, 2.841, 2.00875], [2.841, 0.0, 6.02625], [0.0, 2.841, 6.02625]]}, "structure_after_relaxing_A": {"symbols": ["O", "O", "O", "O", "O", "O", "O", "O", "O", "O", "O", "O", "Al", "Y", "Y", "Al", "La", "La", "La", "La"], "cell": [[5.682, 0.0, 0.0], [0.0, 5.682, 0.0], [0.118556, 0.0, 8.086166]], "positions": [[1.193443, 1.559002, 7.672832], [4.166376, 1.106721, 0.404874], [1.63418, 4.575279, 7.681292], [4.607113, 4.122998, 0.413333], [0.559609, 0.141119, 1.871269], [2.340669, 2.982119, 2.171814], [1.384654, 1.734279, 4.447956], [3.975165, 1.281998, 3.629749], [1.825391, 4.400002, 4.456416], [4.415902, 3.947721, 3.638209], [5.240947, -0.141119, 6.214897], [3.459887, 2.699881, 5.914352], [-0.0, 0.0, -0.0], [2.841, 2.841, 0.0], [0.059278, 0.0, 4.043083], [2.900278, 2.841, 4.043083], [2.93292, -0.202422, 2.039759], [-0.032642, 2.638578, 2.003324], [2.867636, 0.202422, 6.046407], [0.151198, 3.043422, 6.082842]]}}], "superlattice": {"thicknesses_A": {"LaAl₀.₅Y₀.₅O₃": 22.2, "Sr₀.₅Pb₀.₅Zr₀.₅Hf₀.₅O₃": 27.3}, "atoms_held": [1, 3, 6, 8, 11, 14, 17, 20, 23, 26, 29, 31, 34, 36, 39, 42, 45, 48, 51, 53, 56, 59, 63, 66, 70, 73, 76, 79, 82, 85, 89, 92, 95, 98, 102, 105, 108, 111, 115, 118], "structure_before_relaxing_A": {"symbols": ["O", "O", "O", "O", "O", "O", "O", "O", "O", "O", "O", "O", "O", "O", "O", "O", "O", "O", "O", "O", "O", "O", "O", "O", "O", "O", "O", "O", "O", "O", "O", "O", "O", "Al", "Al", "Al", "Y", "Y", "Y", "Y", "Y", "Al", "Al", "Al", "La", "La", "La", "La", "La", "La", "La", "La", "La", "La", "La", "O", "O", "O", "O", "O", "O", "O", "O", "O", "O", "O", "O", "O", "O", "O", "O", "O", "O", "O", "O", "O", "O", "O", "O", "O", "O", "O", "O", "O", "O", "O", "O", "O", "O", "O", "O", "O", "O", "O", "Zr", "Zr", "Zr", "Hf", "Hf", "Hf", "Hf", "Hf", "Hf", "Hf", "Zr", "Zr", "Zr", "Sr", "Sr", "Sr", "Pb", "Pb", "Pb", "Sr", "Sr", "Sr", "Sr", "Pb", "Pb", "Pb"], "cell": [[5.682, 0.0, 0.0], [0.0, 5.682, 0.0], [0.227587, -0.136471, 49.577117]], "positions": [[1.302474, 1.422531, 49.163783], [1.193443, 1.559002, 7.672832], [1.311999, 1.559002, 15.758998], [4.284932, 1.106721, 8.49104], [4.403488, 1.106721, 16.577206], [1.743211, 4.438808, 49.172243], [1.63418, 4.575279, 7.681292], [1.752736, 4.575279, 15.767458], [4.725669, 4.122998, 8.499499], [4.844225, 4.122998, 16.585665], [0.559609, 0.141119, 1.871269], [0.678165, 0.141119, 9.957435], [0.796721, 0.141119, 18.043601], [2.340669, 2.982119, 2.171814], [2.459225, 2.982119, 10.25798], [2.577781, 2.982119, 18.344146], [1.384654, 1.734279, 4.447956], [1.50321, 1.734279, 12.534122], [1.621766, 1.734279, 20.620288], [3.975165, 1.281998, 3.629749], [4.093721, 1.281998, 11.715915], [4.212277, 1.281998, 19.802081], [1.825391, 4.400002, 4.456416], [1.943947, 4.400002, 12.542582], [2.062503, 4.400002, 20.628748], [4.415902, 3.947721, 3.638209], [4.534458, 3.947721, 11.724375], [4.653014, 3.947721, 19.810541], [5.240947, 5.540881, 6.214897], [5.359503, 5.540881, 14.301063], [3.459887, 2.699881, 5.914352], [3.578443, 2.699881, 14.000518], [3.696999, 2.699881, 22.086684], [0.0, 0.0, 0.0], [0.118556, 0.0, 8.086166], [0.237112, 0.0, 16.172332], [2.959556, 2.841, 8.086166], [3.078112, 2.841, 16.172332], [0.059278, 0.0, 4.043083], [0.177834, 0.0, 12.129249], [0.29639, 0.0, 20.215415], [2.900278, 2.841, 4.043083], [3.018834, 2.841, 12.129249], [3.13739, 2.841, 20.215415], [2.93292, 5.479578, 2.039759], [3.051476, 5.479578, 10.125925], [3.170032, 5.479578, 18.212091], [5.649358, 2.638578, 2.003324], [0.085914, 2.638578, 10.08949], [0.20447, 2.638578, 18.175656], [2.867636, 0.202422, 6.046407], [2.986192, 0.202422, 14.132573], [0.151198, 3.043422, 6.082842], [0.269754, 3.043422, 14.169008], [0.38831, 3.043422, 22.255174], [1.429325, 1.728922, 24.3334], [1.399035, 1.686931, 32.745757], [1.368745, 1.64494, 41.158114], [4.243602, 1.082875, 24.517394], [4.213312, 1.040884, 32.929751], [4.183022, 0.998893, 41.342108], [3.925146, 1.093373, 0.177348], [2.07531, 4.578129, 24.162698], [2.04502, 4.536138, 32.575055], [2.01473, 4.494147, 40.987412], [4.889588, 3.932083, 24.346692], [4.859298, 3.890092, 32.759049], [4.829008, 3.848101, 41.171406], [4.571132, 3.942581, 0.006646], [0.464898, 5.47609, 26.451478], [0.434608, 5.434099, 34.863835], [0.404318, 5.392108, 43.276192], [2.966521, 2.971032, 26.431368], [2.936231, 2.929041, 34.843725], [2.905941, 2.88705, 43.256082], [2.047405, 1.056174, 28.549434], [2.017115, 1.014183, 36.961791], [1.986825, 0.972192, 45.374148], [4.853228, 1.668357, 28.332732], [4.822938, 1.626366, 36.745089], [4.792648, 1.584375, 45.157446], [1.435394, 3.950657, 28.759717], [1.405104, 3.908666, 37.172074], [1.374814, 3.866675, 45.584431], [4.241217, 4.56284, 28.543015], [4.210927, 4.520849, 36.955372], [4.180637, 4.478858, 45.367729], [0.172014, 0.184914, 22.228614], [0.141724, 0.142923, 30.640971], [5.793434, 0.100932, 39.053328], [5.763144, 0.058941, 47.465685], [3.322102, 2.647982, 30.661081], [3.291812, 2.605991, 39.073438], [3.261522, 2.564, 47.485795], [0.318456, -0.010498, 24.340046], [0.288166, -0.052489, 32.752403], [0.257876, -0.09448, 41.16476], [3.159456, 2.830502, 24.340046], [3.129166, 2.788511, 32.752403], [3.098876, 2.74652, 41.16476], [2.841, 2.841, 0.0], [0.303311, -0.031493, 28.546224], [0.273021, -0.073484, 36.958581], [0.242731, -0.115475, 45.370938], [3.144311, 2.809507, 28.546224], [3.114021, 2.767516, 36.958581], [3.083731, 2.725525, 45.370938], [3.138567, -0.036041, 26.467909], [3.108277, -0.078032, 34.880266], [3.077987, 5.561977, 43.292623], [0.383787, 2.895162, 26.421313], [0.353497, 2.853171, 34.83367], [0.323207, 2.81118, 43.246027], [3.180345, 0.015045, 22.212183], [3.150055, -0.026946, 30.62454], [3.119765, -0.068937, 39.036897], [3.089475, -0.110928, 47.449254], [0.222835, 2.723851, 30.671136], [0.192545, 2.68186, 39.083493], [5.844255, 2.639869, 47.49585]]}, "structure_after_relaxing_A": {"symbols": ["O", "O", "O", "O", "O", "O", "O", "O", "O", "O", "O", "O", "O", "O", "O", "O", "O", "O", "O", "O", "O", "O", "O", "O", "O", "O", "O", "O", "O", "O", "O", "O", "O", "Al", "Al", "Al", "Y", "Y", "Y", "Y", "Y", "Al", "Al", "Al", "La", "La", "La", "La", "La", "La", "La", "La", "La", "La", "La", "O", "O", "O", "O", "O", "O", "O", "O", "O", "O", "O", "O", "O", "O", "O", "O", "O", "O", "O", "O", "O", "O", "O", "O", "O", "O", "O", "O", "O", "O", "O", "O", "O", "O", "O", "O", "O", "O", "O", "Zr", "Zr", "Zr", "Hf", "Hf", "Hf", "Hf", "Hf", "Hf", "Hf", "Zr", "Zr", "Zr", "Sr", "Sr", "Sr", "Pb", "Pb", "Pb", "Sr", "Sr", "Sr", "Sr", "Pb", "Pb", "Pb"], "cell": [[5.682, 0.0, 0.0], [0.0, 5.682, 0.0], [0.227587, -0.136471, 49.577117]], "positions": [[1.685089, 1.167523, 49.403643], [1.193443, 1.559002, 7.672832], [1.30716, 1.565029, 15.751351], [4.284932, 1.106721, 8.49104], [4.397954, 1.107277, 16.58574], [1.638577, 4.123669, 49.380095], [1.63418, 4.575279, 7.681292], [1.751012, 4.580222, 15.762724], [4.725669, 4.122998, 8.499499], [4.843084, 4.129202, 16.598704], [0.458492, 0.004602, 1.852507], [0.678165, 0.141119, 9.957435], [0.795455, 0.149307, 18.032568], [2.447905, 2.932058, 2.04725], [2.459225, 2.982119, 10.25798], [2.583883, 2.969851, 18.327274], [1.358047, 1.778051, 4.361309], [1.50321, 1.734279, 12.534122], [1.586862, 1.746983, 20.592209], [3.930082, 1.245874, 3.606493], [4.093721, 1.281998, 11.715915], [4.20923, 1.317674, 19.84208], [1.861908, 4.424287, 4.351253], [1.943947, 4.400002, 12.542582], [1.988037, 4.340851, 20.57582], [4.461588, 3.900599, 3.60346], [4.534458, 3.947721, 11.724375], [4.62261, 3.947523, 19.869486], [5.242099, 5.535109, 6.191286], [5.359503, 5.540881, 14.301063], [3.446787, 2.698145, 5.889618], [3.578443, 2.699881, 14.000518], [3.615205, 2.748677, 22.242249], [0.07725, -0.027072, -0.03051], [0.118556, -0.0, 8.086166], [0.234502, 0.006788, 16.172063], [2.959556, 2.841, 8.086166], [3.077219, 2.845702, 16.172402], [0.039008, 0.019235, 4.003265], [0.177834, 0.0, 12.129249], [0.302631, 0.005826, 20.191667], [2.928255, 2.837448, 3.995813], [3.018834, 2.841, 12.129249], [3.087928, 2.84329, 20.208209], [2.889807, 5.535223, 1.939569], [3.051476, 5.479578, 10.125925], [3.165432, 5.493928, 18.234935], [5.696271, 2.761556, 1.905399], [0.085914, 2.638578, 10.08949], [0.200981, 2.656408, 18.193928], [2.861411, 0.20124, 6.01202], [2.986192, 0.202422, 14.132573], [0.152405, 3.047604, 6.055355], [0.269754, 3.043422, 14.169008], [0.357245, 3.04354, 22.178824], [1.464981, 1.695932, 23.981952], [1.399035, 1.686931, 32.745757], [1.358583, 1.657605, 41.151717], [4.233543, 1.082714, 24.604723], [4.213312, 1.040884, 32.929751], [4.179941, 0.99879, 41.360028], [4.339123, 1.32251, 0.303903], [1.99437, 4.494667, 24.046559], [2.04502, 4.536138, 32.575055], [2.013988, 4.496253, 41.01462], [4.91549, 3.902692, 24.504813], [4.859298, 3.890092, 32.759049], [4.820232, 3.859544, 41.220263], [4.35502, 4.257322, 0.307634], [0.56196, 5.486707, 26.465635], [0.434608, 5.434099, 34.863835], [0.447157, 5.414251, 43.339975], [2.886399, 2.928539, 26.411497], [2.936231, 2.929041, 34.843725], [2.876274, 2.832152, 43.290191], [2.063536, 1.035156, 28.600233], [2.017115, 1.014183, 36.961791], [1.989611, 0.961898, 45.544628], [4.842216, 1.63924, 28.315865], [4.822938, 1.626366, 36.745089], [4.795244, 1.568608, 45.222951], [1.438858, 3.935811, 28.763751], [1.405104, 3.908666, 37.172074], [1.366939, 3.840602, 45.63817], [4.268984, 4.529125, 28.496347], [4.210927, 4.520849, 36.955372], [4.182885, 4.472298, 45.33012], [-0.099995, -0.154719, 22.356446], [0.125396, 0.119209, 30.642143], [5.793434, 0.100932, 39.053328], [5.689607, -0.240996, 47.608994], [3.339095, 2.66461, 30.656664], [3.291812, 2.605991, 39.073438], [3.361998, 2.734423, 47.513083], [0.287405, 0.03205, 24.359768], [0.288166, -0.052489, 32.752403], [0.261348, -0.085487, 41.208694], [3.200419, 2.848964, 24.275625], [3.129166, 2.788511, 32.752403], [3.096253, 2.744895, 41.179707], [2.849555, 2.769094, -0.035546], [0.318643, -0.030863, 28.554634], [0.273021, -0.073484, 36.958581], [0.23402, -0.10132, 45.499358], [3.141927, 2.792573, 28.529523], [3.114021, 2.767516, 36.958581], [3.110358, 2.713697, 45.403707], [3.148321, -0.053335, 26.498263], [3.108277, -0.078032, 34.880266], [3.074756, 5.574647, 43.3364], [0.394834, 2.930438, 26.447794], [0.353497, 2.853171, 34.83367], [0.326321, 2.844665, 43.292418], [3.108137, 0.180102, 22.189263], [3.167784, -0.043423, 30.629279], [3.119765, -0.068937, 39.036897], [3.078392, -0.192731, 47.55721], [0.219767, 2.732091, 30.683098], [0.192545, 2.68186, 39.083493], [5.945189, 2.886318, 47.5708]]}}, "run_times": ["r²SCAN relaxation of a strained layer in the DFT code, 4 runs (20 atoms): 41 to 107 s each on 16 vCPUs (AMD EPYC, Intel Xeon).", "r²SCAN bands and permittivity of a strained layer in the DFT code, 2 runs (20 atoms): 86 to 292 s each on 16 vCPUs (AMD EPYC, Intel Xeon).", "r²SCAN, HSE06, dielectric-dependent hybrid and spin–orbit levels of a strained layer in the DFT code, 2 runs (20 atoms): 128 to 426 s each on 16 vCPUs (AMD EPYC, Intel Xeon).", "r²SCAN relaxation of the superlattice (120 atoms): 455 s on 16 vCPUs (Intel Xeon)."]}